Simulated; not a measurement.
{"step": "Rh(acac)(cod)* → Rh(cyclo[CH2CH2CHCHCH2CHCHCH])(acac)* + H*", "abbreviations": {"acac": "acetylacetonate, C5H7O2", "cod": "1,5-cyclooctadiene, C8H12"}, "face": "Rh(100)", "about": "Part of a network of reactions for the thermal atomic layer deposition of Rh on itself. The slab was cut from the crystal at rev-vdW-DF2's lattice (a = 3.811 Å), and is 7.6 Å thick, with its lowest 60% of atoms held. In rev-vdW-DF2 its surface energy is 14% above that of the lowest face that was tried, (111). In rev-vdW-DF2's tests of this slab with Cl, CO and an adatom, a finer k-mesh than the energies' moved an energy of adsorption by up to 0.01 eV (0.6%), a wider cell (where the site was the same) by 0.007 eV (0.4%), and more held layers by 0.02 eV (1.1%), where the percentages are of those energies' mean size.", "method": "Plane-wave PAW DFT in our DFT code. rev-vdW-DF2 made the structures and vibrations, from starts that learned potentials proposed, and r²SCAN+rVV10, optB88-vdW and RPBE are single points on those structures. optB88-vdW is close kin to rev-vdW-DF2, so their agreement shows little, and RPBE has no dispersion, so it binds large fragments too weakly. A star marks what is adsorbed. Each fragment is alone in its cell on a clean face, where a film that grows is crowded and rough. Energies are electronic, with no zero-point energy unless they say so. The slab is Rh125, with its lowest 75 atoms held, in a cell of 1.82 nm² by 27.5 Å, with a dipole correction. Its k-mesh is 2×2 shifted for structures and 3×3 shifted for energies, which are extrapolated from a Gaussian smearing of 0.2 eV. Each energy had a search for lower electronic states. rev-vdW-DF2's also tested for a magnet, and the other methods have spin only where it found one. Wavenumbers are with the slab held still, so by the reduced mass the stretch of a bond to one of its atoms is too low, by up to about half where that atom is much the lighter. Reactants and products are each at their lowest found, and apart, from runs that aren't among those timed here. For a metal complex that any cycle doses, a whole silane, H2, O2, O3 and N2O, that is only among the forms in which it lands from the gas. Free molecules and solids were relaxed in rev-vdW-DF2 too, in cells and meshes of their own, and each method has one cutoff for them and the slab. Atoms count as bonded within 1.22 times the sum of their covalent radii plus 0.1 Å, and hollows of different stacking aren't told apart.", "search": "The learned potential PET-MAD began 18 scans and 40 guesses with the bonds half made, and refined the lowest, which it also tried at 24 other places. Another learned potential climbed from 32 copies of the lowest tops. DFT tried 3 of the lowest paths, and a lower one may exist. Moves between sites and conformers are taken to be faster than the step. One calculator jumped between all these structures, which is the likely cause of any warning on its trajectory's energy.", "known_errors": ["Against 15 barriers of small molecules on Ru, Rh, Ir and NiAl, derived from measurements (three are those of functionals that match molecular beams, one of them RPBE), the mean absolute error was 0.41 eV (46% of the mean size) in rev-vdW-DF2, 0.50 (55%) in r²SCAN+rVV10, 0.35 (39%) in optB88-vdW and 0.16 (18%) in RPBE. On average rev-vdW-DF2 put the 7 from the gas 0.56 eV (77%) too low, the 5 splittings on the surface 0.29 eV (31%) too low and the 3 recombinations 0.28 eV (22%) too high. In rev-vdW-DF2, 29 differences between them of over 0.2 eV (0.87 on average) were 58% off, and 86% had the right sign. So rev-vdW-DF2 missed our pass mark (0.2 eV and 25%, with differences under 50% off and 85% right in sign). RPBE met it. Trends between faces are barely tested. No measured case had a halogen, a precursor or a large ligand, or was on Mo or a silicide.", "In all 26 whole reactions that were checked against tabulated enthalpies (of metal halides, carbonyls and RuO₄), all four methods put the way from the gaseous precursor to the film too far uphill, by a mean 1.6 to 1.9 eV a molecule (47% to 57% of the mean size). Their spread doesn't show this error, and how it's shared among the steps is unknown.", "A random 162 steps were searched again on PET-MAD alone, about three times as hard and from another seed. In rev-vdW-DF2 its top was over 0.1 eV lower (about 14% of a typical barrier) in 24, and that much higher in 11. Only 10 of the lower ones were converged saddles that lead to the products, and those were at most 0.5 eV lower.", "As a test of the program alone, VASP made r²SCAN+rVV10 single points on the same structures for 1099 steps of smaller fragments without spin. Its barriers differed from our DFT code's by a mean 0.004 eV (0.6% of their mean size), and by at most 0.03."], "outcome": "The top is a saddle that was converged on DFT's forces, with a negative curvature along its mode. DFT relaxations from its two sides gave the structures before and after it. Those could stop at 0.05 eV/Å, so either may be a shelf and no true minimum.", "top_above_the_reactants_eV": {"rev-vdW-DF2": 0.5, "r²SCAN+rVV10": 0.47, "optB88-vdW": 0.6, "RPBE": 0.79, "range": "0.32 eV, 54% of their mean size (0.13 eV without RPBE)"}, "top_above_the_free_molecule_eV": {"rev-vdW-DF2": -2.76, "r²SCAN+rVV10": -3.53, "optB88-vdW": -2.63, "RPBE": 0.81, "range": "4.34 eV, 178% of their mean size (0.90 eV without RPBE)", "signs": "differ, but only by RPBE's"}, "reaction_energy_eV": {"rev-vdW-DF2": -0.25, "r²SCAN+rVV10": -0.38, "optB88-vdW": -0.12, "RPBE": 0.14, "range": "0.52 eV, 234% of their mean size (0.26 eV without RPBE)", "signs": "differ, but only by RPBE's"}, "rates": {"about": "By transition-state theory, at kT/h over the highest in free energy of the top and the two sides, with no tunnelling, diffusion or count of equivalent paths. Where two fragments meet, a constant is per site, and is to be multiplied by both coverages. The adsorbate's atoms vibrate harmonically on a rigid slab, with imaginary modes and those under 50 cm⁻¹ raised to that, which understates the entropy of what is loosely bound.", "°C": [200, 300, 400], "forward": {"rev-vdW-DF2_zero_point_change_to_the_top_eV": -0.17, "rev-vdW-DF2_prefactor_over_the_top_at_300_°C_per_s": "2.4e+12", "log10_rate_constant_per_s": {"rev-vdW-DF2": [8.7, 9.5, 10.0], "r²SCAN+rVV10": [9.1, 9.7, 10.2], "optB88-vdW": [7.7, 8.6, 9.2], "RPBE": [5.8, 7.0, 7.9], "range": [3.3, 2.7, 2.3], "range_without_RPBE": [1.4, 1.1, 1.0]}}, "backward": {"rev-vdW-DF2_zero_point_change_to_the_top_eV": 0.03, "rev-vdW-DF2_prefactor_over_the_top_at_300_°C_per_s": "5.7e+12", "log10_rate_constant_per_s": {"rev-vdW-DF2": [4.4, 5.9, 6.9], "r²SCAN+rVV10": [3.3, 5.0, 6.2], "optB88-vdW": [4.7, 6.2, 7.2], "RPBE": [5.5, 6.8, 7.7], "range": [2.2, 1.8, 1.5], "range_without_RPBE": [1.4, 1.2, 1.0]}}, "from_the_gas": {"about": "Of an ideal gas that is trapped at every collision, and then either leaves or takes this step, on 15 sites a nm².", "collisions_per_site_and_s_at_10_Pa": [4600.0, 4200.0, 3800.0], "log10_chance_per_collision": {"rev-vdW-DF2": [0.0, 0.0, 0.0], "r²SCAN+rVV10": [0.0, 0.0, 0.0], "optB88-vdW": [0.0, 0.0, 0.0], "RPBE": [-13.7, -12.5, -11.6], "range": [13.7, 12.5, 11.6], "range_without_RPBE": [0.0, 0.0, 0.0]}}}, "in_rev-vdW-DF2": {"apart": {"Rh(acac)(cod)*": "Rh to 4 Rh; C to 1 Rh (×3); O to 1 Rh (×2); C to 2 Rh; H to 1 Rh", "Rh(cyclo[CH2CH2CHCHCH2CHCHCH])(acac)*": "Rh to 4 Rh; C to 1 Rh (×3); O to 1 Rh (×2); C to 2 Rh (×2); H to 1 Rh", "H*": "H to 2 Rh"}, "along_the_path": {"before": {"eV_against_the_top_on_the_structures_mesh": -0.3, "parting_C33–H34_Å": 1.13, "bonded": "Rh to 4 Rh; C to 1 Rh (×3); O to 1 Rh (×2); C to 2 Rh"}, "top": {"eV_against_the_top_on_the_structures_mesh": 0.0, "parting_C33–H34_Å": 1.5, "bonded": "Rh to 4 Rh; C to 1 Rh (×4); O to 1 Rh (×2); C to 2 Rh; H to 2 Rh"}, "after": {"eV_against_the_top_on_the_structures_mesh": -0.8, "parting_C33–H34_Å": 3.7, "bonded": "Rh to 4 Rh; C to 1 Rh (×4); O to 1 Rh (×2); C to 2 Rh; H to 2 Rh"}}, "at_the_top": {"bonds_to_the_slab_Å": {"Rh1–Rh(s)": [2.68, 2.71, 2.77, 2.78], "C6–Rh(s)": [2.18], "O7–Rh(s)": [2.04], "C8–Rh(s)": [2.33, 2.47], "C10–Rh(s)": [2.16], "O15–Rh(s)": [2.06], "C16–Rh(s)": [2.15], "C33–Rh(s)": [2.38], "H34–Rh(s)": [1.7, 1.96]}, "own_bonds_Å": {"C2–C6": 1.51, "Rh1–O7": 2.32, "C6–O7": 1.36, "C6–C8": 1.46, "C8–C10": 1.46, "C10–C11": 1.51, "Rh1–O15": 2.27, "C10–O15": 1.36, "Rh1–C18": 2.08, "C16–C18": 1.49, "C18–C20": 1.55, "C20–C23": 1.54, "Rh1–C26": 2.11, "C23–C26": 1.51, "Rh1–C28": 2.17, "C26–C28": 1.43, "C28–C30": 1.53, "C16–C33": 1.48, "C30–C33": 1.54}, "bader_charge_e": -0.54, "bader_charges_e": {"Rh1": 0.47, "C2": 0.03, "C6": 0.52, "O7": -1.0, "C8": -0.12, "C10": 0.52, "C11": 0.03, "O15": -1.01, "C16": -0.09, "C18": -0.06, "C20": 0.04, "C23": 0.05, "C26": -0.07, "C28": -0.1, "C30": 0.05, "C33": -0.09}, "work_function_eV": {"clean": 5.37, "with_it": 4.3}, "d_band_centre_of_the_bonded_atoms_when_clean_eV": -1.69, "largest_move_of_a_slab_atom_Å": 0.15, "wavenumbers_cm-1": "756i 61 66 89 97 116 121 141 151 153 157 181 189 210 223 228 232 271 274 309 327 334 345 357 374 405 412 422 467 477 490 515 555 562 603 621 686 700 764 786 797 822 826 831 855 859 878 910 943 948 955 969 981 989 992 1002 1020 1043 1071 1086 1115 1151 1152 1163 1198 1202 1207 1222 1227 1266 1276 1297 1307 1321 1337 1339 1339 1376 1402 1403 1407 1414 1414 1416 1430 1452 1596 2807 2890 2892 2896 2916 2926 2940 2941 2945 2950 2954 2956 2965 2984 3017 3022 3030 3058", "structure_Å": "Rh1 0.00 0.00 1.99; C2 -3.67 -2.55 2.95; H3 -4.77 -2.52 2.96; H4 -3.30 -2.46 3.99; H5 -3.35 -3.54 2.56; C6 -3.08 -1.44 2.11; O7 -1.73 -1.54 2.00; C8 -3.78 -0.17 2.07; H9 -4.79 -0.21 2.48; C10 -3.19 1.16 2.10; C11 -3.85 2.21 2.98; H12 -3.52 2.07 4.02; H13 -3.55 3.22 2.65; H14 -4.95 2.13 2.94; O15 -1.84 1.33 2.05; C16 2.18 1.87 2.08; H17 2.50 2.93 2.01; C18 0.91 1.68 2.83; H19 0.20 2.47 2.55; C20 1.00 1.55 4.37; H21 0.38 2.34 4.81; H22 2.04 1.77 4.69; C23 0.54 0.18 4.90; H24 -0.49 0.25 5.27; H25 1.15 -0.13 5.78; C26 0.58 -0.87 3.82; H27 -0.07 -1.73 3.96; C28 1.68 -1.02 2.92; H29 1.79 -2.02 2.48; C30 3.01 -0.31 3.14; H31 3.81 -1.04 2.98; H32 3.08 0.00 4.20; C33 3.32 0.96 2.31; H34 3.79 0.05 1.21; H35 4.25 1.44 2.66; Rh(s) 1.42 -1.41 0.07; Rh(s) 1.45 1.35 0.13; Rh(s) -1.28 -1.47 0.01; Rh(s) -1.29 1.34 0.06; Rh(s) -3.97 -1.45 0.12; Rh(s) -3.97 1.30 0.10; Rh(s) 4.12 1.29 0.09; Rh(s) 4.12 -1.44 -0.01"}}, "notes": ["Whatever has over nine atoms other than H is in a wider cell than the rest. Each energy is taken against its own cell's clean slab."], "run_times": ["a search for a fragment's poses with the learned potential PET-MAD (160 atoms): 2,847 s on 16 vCPUs (AMD EPYC).", "a search for a step's saddles with the learned potential PET-MAD (160 atoms): 2,175 s on 16 vCPUs (Intel Xeon).", "rev-vdW-DF2 search for a saddle and its ends in our DFT code, with the learned potential PET-MAD choosing the steps (160 atoms): 3,723 s on 16 vCPUs (Intel Xeon).", "rev-vdW-DF2 relaxation of a slab in our DFT code (125 atoms): 209 s on 16 vCPUs (Intel Xeon).", "a run of our DFT code that needed more memory, 2 runs (125 to 160 atoms): 248 to 1,071 s each on 16 vCPUs (AMD EPYC, Intel Xeon).", "rev-vdW-DF2 single point on a slab in our DFT code, with a search for lower electronic states, 2 runs (125 to 160 atoms): 557 to 957 s each on 32 vCPUs (AMD EPYC, Intel Xeon).", "r²SCAN+rVV10 single point on a slab in our DFT code, with a search for lower electronic states, 2 runs (125 to 160 atoms): 551 to 1,001 s each on 16 vCPUs (Intel Xeon).", "optB88-vdW single point on a slab in our DFT code, with a search for lower electronic states, 2 runs (125 to 160 atoms): 183 to 224 s each on 16 vCPUs (AMD EPYC).", "RPBE single point on a slab in our DFT code, with a search for lower electronic states, 2 runs (125 to 160 atoms): 101 to 217 s each on 16 vCPUs (AMD EPYC).", "rev-vdW-DF2 single point on a slab in our DFT code, with a search for lower electronic states (125 atoms): 273 s on 16 vCPUs (Intel Xeon).", "searches for saddles and their ends with a learned potential, and not DFT (160 atoms): 25 s on one shared H100.", "rev-vdW-DF2 force constants of an adsorbate by finite differences in our DFT code, 6 runs (160 atoms): 1,866 to 5,922 s each on 16 vCPUs (AMD EPYC, Intel Xeon)."]}